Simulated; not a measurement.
{"formula": "BaCu2S2", "space_group": "I4_1/amd", "property": "orbital make-up of the electronic states", "method": {"name": "r²SCAN, with Löwdin's projections of the states", "program": "our DFT code", "known_error": "In our tests on 61 crystals, our DFT code and VASP agreed within 0.05 eV on a centre and 1 point on a share nine times in ten, but another choice of orbitals often changes a share by 10 to 60% of itself, and typically moves a centre by 0.1 eV, or by 0.3 for an early metal's d and 0.7 for a metal's p."}, "notes": ["Our DFT code projects the states on free atoms' orbitals, made orthogonal by Löwdin's method, and our own script averages over energy, so counts and shares are approximate.", "A shell's centre is the mean energy of the middle 80% of its filled states, over all its element's atoms, and its marks are the means around their 10% and 90% points. Its count includes its share of the bonds, so a formally empty shell has one too.", "Energies are from the valence-band top, and states are counted down to −12 eV, or −17 for Ba 5p and S 3p. A shell may have gaps between its marks, so its centre is a mean and needn't be a level. Weight in a distant band can pull a mark far out, and the centre too.", "The shares of the highest filled and the lowest empty state are means over any states that are degenerate with them. Those within 0.3 eV can differ, since a flatter band nearby can outweigh that state.", "The rest of the states lies in shells that aren't named, such as most elements' outer s, or in no orbital, as between the atoms. Most metals' empty p shells aren't projected on, so their neighbours' counts and shares take in part of that weight.", "The empty d shell of Ba is projected on for the shares, and not for the counts.", "The d shell of Ba is wide enough to take in part of the neighbours' states, so its weight in the filled states can be too high.", "These states are calculated without spin–orbit coupling, which would split Ba 5p.", "The remaining notes are on the crystal's structure and ground state.", "r²SCAN puts Cu's and Ag's filled d levels too high, so such a compound's gap is typically 0.6 to 1.1 eV too narrow, and can close."], "values": {"filled_shells": {"Ba 5p": {"electrons_per_atom": 6.0, "centre_eV": -12.71, "lower_mark_eV": -13.6, "upper_mark_eV": -11.9}, "Cu 3d": {"electrons_per_atom": 9.7, "centre_eV": -1.44, "lower_mark_eV": -3.1, "upper_mark_eV": -0.7}, "S 3p": {"electrons_per_atom": 5.2, "centre_eV": -2.88, "lower_mark_eV": -4.5, "upper_mark_eV": -0.7}}, "shares_within_0.3_eV_of_the_valence_band_top_percent": {"Cu 3d": 50, "S 3p": 42, "Ba 5d": 4, "the rest": 4}, "shares_within_0.3_eV_of_the_conduction_band_bottom_percent": {"Ba 5d": 84, "S 3p": 1, "Cu 3d": 1, "the rest": 13}, "shares_of_the_highest_filled_state_percent": {"S 3p": 50, "Cu 3d": 47, "the rest": 2}, "shares_of_the_lowest_empty_state_percent": {"Ba 5d": 87, "the rest": 13}}, "structure": {"origin_choice": 2, "cell": {"a": 6.396, "c": 12.222}, "sites": [["Ba", "4a", 0, 0.75, 0.125], ["Cu", "8d", 0, 0, 0.5], ["S", "8e", 0, 0.25, 0.1337]], "relaxed_in": "r²SCAN", "starting_structure": "a guess, made by putting other elements into another crystal's structure, and relaxing or resizing it with learned potentials"}, "ground_state": {"method": "r²SCAN", "program": "our DFT code", "energy_above_hull_meV_per_atom": 49, "magnetic_order": "none"}, "notes_on_the_results": {"notes": ["The highest energy at which Ba 5p holds most of the states is −11.88 eV, with no empty range between that and the next filled states.", "The remaining notes are on the crystal's structure and ground state.", "The crystal lies 49 meV per atom above another structure of this formula, one from our own calculations in space group P2_1/c.", "Another structure of this formula, a measured one (COD 1521193) in space group Pnma, lies 39 meV per atom below the crystal."]}, "run_times": {"this_property": ["Our DFT code, r²SCAN single point with density of states, 2 runs (10 atoms, 5×5×5 k-mesh, 10×10×10 k-mesh for the density of states): 15 to 17 s each on 16 vCPUs (AMD EPYC).", "Of these, the runs added for the analysis of the shells (methods run: r²SCAN) used 4.5 vCPU-minutes.", "Of these, the runs added for the analysis of the band edges (methods run: r²SCAN) used 4.0 vCPU-minutes.", "A calculation may also rest on runs that weren't added for it."]}}